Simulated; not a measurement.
{"material": "amorphous Co₇₁B₂₉", "nominal_atomic_percent": {"B": 29.0, "Co": 71.0}, "how_its_cells_were_made": "The learned potential PET-OMat-S 1.0 cooled 4 melts of about 100 atoms (starting temperature 2300 to 2600 K) at 64 to 72 K/ps, with its pressure corrected to DFT's, to 45% of their starting temperature, and then to 300 K in a few ps. VASP, in r²SCAN at one k-point, with collinear spin from a ferromagnetic start, then relaxed each glass's atoms and volume at 0 K. So fast a quench leaves more disorder than a real glass has, and the composition may really crystallise or unmix.", "cell": "Number 3 of 4. One cell's values scatter about the glass's.", "atoms_in_the_cell": {"B": 29, "Co": 71}, "structure": {"method": "A learned potential's quench, relaxed in r²SCAN by VASP.", "cubic_cell_side_angstrom": 9.714, "positions_angstrom": {"B": [[3.31, 3.7, 4.93], [8.83, 4.29, 5.79], [9.5, 0.74, 7.36], [2.99, 7.3, 3.08], [7.62, 1.03, 3.67], [2.02, 5.71, 5.49], [7.89, 2.36, 0.69], [4.95, 1.16, 4.8], [2.09, 4.16, 9.63], [0.12, 0.12, 1.71], [8.13, 7.18, 6.74], [3.79, 2.22, 2.16], [0.39, 3.78, 3.37], [9.29, 6.92, 3.83], [0.97, 2.11, 3.91], [0.59, 9.2, 8.38], [5.71, 7.55, 0.15], [5.64, 2.58, 8.02], [3.01, 1.12, 6.72], [1.77, 9.61, 4.49], [3.0, 8.54, 1.76], [2.46, 2.78, 6.53], [5.44, 9.4, 0.22], [6.85, 3.94, 4.44], [1.69, 7.64, 9.1], [5.01, 6.63, 8.53], [7.84, 1.54, 7.61], [8.54, 6.38, 9.63], [6.54, 2.06, 4.68]], "Co": [[7.32, 5.64, 5.82], [1.29, 5.78, 3.59], [4.19, 0.91, 8.45], [7.72, 0.66, 1.72], [7.06, 6.56, 1.27], [5.97, 4.88, 2.63], [4.18, 9.29, 5.89], [3.71, 3.3, 8.63], [9.16, 0.88, 9.44], [9.69, 8.13, 0.54], [3.96, 0.52, 1.17], [5.7, 4.94, 0.14], [5.55, 2.64, 0.83], [0.45, 8.8, 6.2], [4.53, 6.56, 1.65], [8.2, 4.42, 1.13], [0.96, 1.35, 5.79], [5.2, 5.04, 5.17], [0.74, 5.74, 9.39], [3.01, 1.58, 4.7], [1.95, 0.88, 2.56], [1.59, 1.6, 8.16], [2.38, 3.31, 3.14], [3.29, 5.7, 8.94], [3.68, 4.24, 1.31], [2.15, 6.61, 1.32], [8.8, 2.7, 4.51], [7.43, 8.66, 0.15], [1.37, 4.2, 7.73], [2.23, 2.27, 0.67], [8.51, 4.98, 3.71], [6.06, 0.82, 6.63], [9.47, 7.37, 8.05], [8.72, 5.05, 7.78], [9.32, 2.79, 7.08], [5.73, 8.56, 2.09], [6.28, 9.26, 4.36], [8.31, 8.17, 5.02], [7.02, 3.19, 6.34], [0.06, 3.26, 9.44], [6.21, 7.71, 6.1], [3.71, 8.1, 9.6], [3.29, 4.73, 6.6], [6.65, 1.07, 9.11], [4.82, 3.12, 3.73], [8.18, 0.81, 5.68], [1.16, 8.27, 2.86], [4.09, 6.96, 6.74], [4.71, 7.32, 4.33], [9.55, 0.41, 3.75], [2.32, 7.67, 5.06], [5.49, 8.66, 8.03], [1.77, 9.57, 0.35], [2.54, 8.95, 7.58], [1.05, 4.41, 1.59], [6.84, 6.8, 3.66], [7.35, 3.37, 8.78], [0.03, 6.19, 5.71], [9.62, 2.24, 2.01], [1.82, 6.66, 7.29], [3.72, 9.28, 3.52], [8.29, 8.33, 2.6], [4.53, 2.63, 6.31], [1.17, 3.86, 5.29], [9.4, 6.33, 1.88], [5.56, 1.15, 2.8], [7.01, 6.68, 8.38], [5.52, 4.79, 7.54], [3.6, 5.36, 3.51], [7.88, 9.09, 7.58], [7.24, 2.89, 2.69]]}}, "density": {"method": "The volume that VASP's r²SCAN gave after the learned potential's quench.", "known_error": "Against 31 measured amorphous metals it was 3% high on average, and its root-mean-square error in a change was 9%.", "g_per_cm3": 8.15}}